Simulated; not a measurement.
{"formula": "PdCu2", "space_group": "C2/m", "property": "relaxed structure and formation energy", "method": {"name": "r²SCAN", "program": "dft", "known_error": "On alloys and other crystals with few anions or none in our tests, it missed measured formation enthalpies by 0.05 eV per atom and volumes by 1.5% on average. Its competing phases and elements may have used one too. Put on one zero, their energies agreed within 0.13 meV per atom in nine of ten, but about one magnetic run in fifty ended in another state."}, "notes": ["A learned potential took the relaxation's first steps, and DFT finished it. No distortion of lower symmetry was looked for, except any that an order of spins or orbitals brings, so the crystal may be unstable against one.", "The hull is built from a list of measured and predicted phases of these elements, in the same method. Most of those were relaxed by a learned potential and then loosely by DFT, which in a few left the potential's cell as it was.", "In our tests the cohesive energies of 22 transition metals missed by 0.4 eV per atom on average, and a compound carries its elements' errors in proportion.", "The states at the Fermi level are averaged over about 0.1 eV.", "A label such as Cu1 counts that element's sites, in the structure's order.", "The formation energy is relative to fcc Pd (ferromagnetic in r²SCAN, unlike the real metal; the moments lower that metal by about 10 meV per Pd atom) and fcc Cu.", "Our list of phases has no other structure of this formula, so none was compared."], "structure": {"cell": {"a": 8.019, "b": 3.786, "c": 5.195, "beta": 104.9}, "sites": [["Pd", "4i", 0.3396, 0, 0.1765], ["Cu", "2a", 0, 0, 0], ["Cu", "2c", 0, 0, 0.5], ["Cu", "4i", 0.3302, 0, 0.6637]], "relaxed_in": "r²SCAN", "before_relaxation": {"source": "a calculated one from the Alexandria database", "space_group": "C2/m", "cell": {"a": 8.173, "b": 3.814, "c": 5.269, "beta": 105.34}, "sites": [["Pd", "4i", 0.3393, 0, 0.1761], ["Cu", "2a", 0, 0, 0], ["Cu", "2c", 0, 0, 0.5], ["Cu", "4i", 0.3308, 0, 0.6643]]}}, "values": {"formation_energy_eV_per_atom": -0.105, "energy_above_hull_meV_per_atom": 6, "cohesive_energy_eV_per_atom": 4.07, "band_gap_eV": 0.0, "states_at_fermi_level_per_eV_per_atom": 0.31, "unenhanced_sommerfeld_coefficient_mJ_per_K2_per_mol_of_atoms": 0.72, "density_g_per_cm3": 10.18, "volume_Å3_per_atom": 12.7, "magnetic_order": "none", "dimensions_of_bonding": 3, "is_polar": false, "nearest_neighbours_Å": {"Pd–Cu": 2.55, "Cu–Cu": 2.56}, "neighbours": {"Pd": "10 Cu at 2.55 to 2.65 Å and 2 Pd at 2.77 Å [cuboctahedron]", "Cu1": "6 Pd (4 at 2.59 and 2 at 2.64 Å) and 6 Cu (2 at 2.60 and 4 at 2.70 Å) [cuboctahedron]", "Cu2": "8 Cu (2 at 2.56 and 6 at 2.60 Å) and 4 Pd at 2.64 Å [cuboctahedron]", "Cu3": "5 Pd at 2.55 to 2.65 Å and 7 Cu at 2.56 to 2.70 Å [cuboctahedron]"}, "lowest_mixture_of_other_formulas": [{"formula": "PdCu3", "space_group": "P4/mmm", "share_of_atoms": 0.533, "formation_energy_eV_per_atom": -0.102, "structure_is_from": "the Materials Project"}, {"formula": "Pd3Cu4", "space_group": "R-3", "share_of_atoms": 0.467, "formation_energy_eV_per_atom": -0.121, "structure_is_from": "Alexandria"}], "energy_above_that_mixture_meV_per_atom": 6}, "notes_on_the_results": {"notes": ["The relaxed crystal is itself among the listed phases, one from Alexandria.", "No lower state came from starting with parallel spins."]}, "run_times": {"relaxation_and_ground_state": ["The learned potential PET-MAD, first guess at the structure, which DFT may not use (6 atoms): 11 s on 4 vCPUs (Intel Xeon).", "r²SCAN single point, 5 runs (6 atoms): from 9 s (120 k-points, spin-polarised) to 21 s (1,296 k-points) on 4 vCPUs (AMD EPYC), summing to 71 s.", "r²SCAN relaxation (6 atoms, 480 k-points, 7 steps): 9 s on 16 vCPUs (AMD EPYC).", "r²SCAN single point with band energies (6 atoms, 576 k-points, bands at 814 k-points): 13 s on 16 vCPUs (AMD EPYC).", "Together these used 11 vCPU-minutes."]}}